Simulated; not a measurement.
{"material": "amorphous Sb₁₆Ge₉Se₇₅", "nominal_atomic_percent": {"Ge": 9.0, "Sb": 16.0, "Se": 75.0}, "how_its_cells_were_made": "A learned potential (a NEP) cooled 6 melts of about 100 atoms (starting temperature 1200 K) at 0.7 K/ps, under 0.3 GPa, and another, PET-MAD, annealed them. VASP, in r²SCAN+rVV10 without spin, then relaxed each glass's atoms and volume at 0 K. The melts were cooled under a load, which was chosen to bring six trial glasses near their measured densities. So fast a quench leaves more disorder than a real glass has, and the composition may really crystallise or unmix.", "cell": "Number 1 of 6. One cell's values scatter about the glass's.", "atoms_in_the_cell": {"Ge": 9, "Sb": 16, "Se": 75}, "structure": {"method": "A learned potential's quench, last relaxed in r²SCAN+rVV10 by our DFT code.", "cubic_cell_side_angstrom": 14.466, "positions_angstrom": {"Ge": [[9.39, 13.39, 13.42], [3.75, 6.15, 7.7], [3.37, 12.51, 6.8], [11.31, 10.98, 0.97], [10.5, 8.07, 1.48], [12.42, 0.95, 8.77], [8.94, 6.11, 13.76], [11.11, 1.86, 5.52], [0.11, 2.52, 4.45]], "Sb": [[4.14, 6.2, 13.42], [0.93, 9.6, 5.78], [0.71, 5.61, 5.85], [9.67, 1.4, 1.92], [4.23, 1.49, 6.89], [1.46, 6.45, 10.68], [6.36, 0.22, 3.6], [2.71, 12.77, 3.28], [8.82, 4.64, 10.27], [14.39, 10.33, 2.14], [6.79, 13.89, 10.14], [9.32, 8.2, 7.85], [0.91, 13.72, 9.34], [11.98, 6.22, 10.82], [12.51, 13.85, 11.8], [4.99, 9.97, 9.85]], "Se": [[5.04, 2.25, 4.56], [11.32, 5.98, 2.16], [3.73, 11.01, 5.02], [13.87, 1.56, 10.5], [8.26, 6.6, 4.86], [0.69, 1.33, 0.96], [7.12, 1.65, 1.57], [4.22, 13.53, 10.5], [14.03, 4.68, 3.72], [4.57, 7.66, 3.93], [11.5, 9.09, 14.03], [12.99, 8.6, 8.85], [5.39, 9.45, 2.52], [7.58, 4.15, 13.67], [10.52, 12.54, 6.52], [7.32, 11.54, 4.91], [2.08, 11.42, 8.43], [0.68, 4.81, 13.87], [14.09, 12.04, 10.85], [3.25, 6.56, 2.36], [4.2, 1.8, 12.89], [3.64, 14.0, 12.74], [3.39, 5.3, 5.56], [11.03, 5.07, 14.42], [9.56, 13.43, 2.95], [2.2, 0.01, 6.19], [0.71, 7.85, 3.92], [2.29, 11.09, 1.37], [11.64, 2.87, 7.56], [6.51, 11.48, 13.14], [4.43, 4.52, 9.34], [10.68, 14.36, 9.97], [2.69, 2.95, 9.64], [9.09, 7.19, 11.73], [8.92, 12.17, 8.14], [7.04, 13.84, 12.99], [4.92, 5.28, 1.2], [3.57, 9.52, 11.98], [0.07, 8.42, 11.7], [5.5, 13.62, 7.29], [1.1, 8.25, 13.85], [9.56, 3.3, 4.38], [7.34, 10.61, 7.09], [1.87, 1.85, 2.93], [5.89, 7.14, 7.46], [6.54, 1.95, 9.76], [4.84, 13.44, 1.92], [5.09, 8.65, 13.55], [7.51, 9.74, 3.42], [0.84, 2.88, 6.63], [10.31, 7.64, 5.49], [10.96, 9.81, 3.05], [14.04, 5.06, 9.64], [9.51, 0.04, 5.61], [2.37, 2.95, 11.98], [10.99, 3.84, 11.44], [11.04, 9.93, 8.84], [2.2, 7.75, 8.48], [8.21, 7.63, 0.97], [13.1, 12.44, 0.97], [7.23, 10.53, 11.15], [8.58, 2.39, 8.61], [12.77, 0.98, 4.09], [6.24, 7.68, 9.73], [10.53, 5.89, 8.59], [14.33, 6.76, 0.62], [13.78, 3.07, 0.21], [13.22, 8.23, 6.54], [10.49, 11.86, 12.12], [9.09, 12.05, 0.96], [5.91, 4.77, 12.14], [10.41, 0.99, 13.92], [8.31, 4.56, 6.01], [13.55, 13.81, 7.46], [14.26, 11.57, 4.43]]}}, "density": {"method": "The volume that VASP's r²SCAN+rVV10 gave after the learned potential's quench.", "known_error": "It was about 4% under the measured density in 32 chalcogenide glasses and films.", "g_per_cm3": 4.68}, "thermal_conductivity": {"method": "Calculated by the harmonic theory of Allen and Feldman, in r²SCAN+rVV10 without spin, by our plane-wave PAW DFT code. That relaxed the cell's atoms again at its volume, to 0.003 eV/Å, and found its force constants by perturbation theory, at 300 eV and Γ. They were interpolated to 4×4×4 wavevectors, with the long-ranged forces of the Born charges. A mode's diffusivity sums its couplings to the others by the heat flux, and we gave that sum's delta function a Gaussian's standard deviation of 0.35 meV, which is four spacings of the lower half of the modes. The modes have Bose–Einstein statistics, and the structure is frozen at every temperature. Anharmonicity, the long free paths of sound waves, any electrons' heat and a film's interfaces are left out.", "known_error": "It usually reads low, and it failed its check on changes. For about 35 chalcogenide glasses and films at room temperature, it gave a median of about 0.75 of the measured value, and 0.6 to 1.15 for eight in ten. Most bulk selenides read about 0.7, as did Ge₂Sb₂Te₅, the best-measured film, while one laboratory's films and two Te-rich glasses mostly read high. It followed the changes among bulk Ge–Ga–Se glasses, but among like tellurides it did worse than assuming none. Other temperatures are unchecked, and many such glasses soften or crystallise below 600 K.", "at_300_k_w_per_m_k": 0.146, "along_x_y_and_z_at_300_k_w_per_m_k": [0.16, 0.141, 0.138], "by_temperature_w_per_m_k": {"100 K": 0.135, "150 K": 0.142, "200 K": 0.144, "250 K": 0.146, "300 K": 0.146, "400 K": 0.147, "500 K": 0.148, "600 K": 0.148}}, "dielectric_response": {"method": "Perturbation theory in r²SCAN+rVV10 by our DFT code, on one shifted k-point, with the ions' part from the harmonic modes at Γ. One soft mode can dominate that part in a cell.", "known_error": "These weren't checked against measurements, and defect levels in a quenched cell's gap can inflate them. In 99 chalcogenide cells the electronic constant was a median 6% above that of a method in VASP, and the static one 9%.", "electronic_dielectric_constant": 8.51, "static_dielectric_constant": 16.9, "mean_born_charges_e": {"Ge": 2.47, "Sb": 2.94, "Se": -0.92}}, "run_times": ["r²SCAN+rVV10 relaxation, perturbation theory with a field and Allen–Feldman sums in our DFT code (100 atoms): 1,277 s on 16 vCPUs (AMD EPYC)."]}